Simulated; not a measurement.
{"formula": "CuPtPSe2", "space_group": "Cmc2_1", "property": "surface energy and work function", "of": {"face": "(0 1 0)", "termination": "Cu, with Se at 0.62 Å beneath it as cut"}, "method": {"name": "r²SCAN on a slab", "program": "dft", "known_error": "In our r²SCAN tests, work functions were 0.2 eV too low on average and up to 0.7 (37 faces of 16 crystals), and five elements' mean surface energies within 21% of measurement; compounds' are untested."}, "notes": ["The surface stress is rough: in our test on one face of a metal, it went from 0.8 to 1.9 N/m with the mesh and the thickness.", "The cut breaks 8.9 Cu–Se (2.34 Å) bonds per nm², for the two new faces together.", "The slab is bare and stoichiometric. A learned potential (PET-OMat) chose its cut and starting positions, from which r²SCAN relaxed it. A reconstruction may have been missed, and no other thickness was tried.", "The values leave out spin–orbit coupling.", "The remaining notes are on the crystal's structure and ground state.", "r²SCAN puts Cu's and Ag's filled d levels too high, so such a compound's gap is typically 0.6 to 1.1 eV too narrow, and can close."], "structure": {"cell": {"a": 3.806, "b": 16.399, "c": 5.934}, "sites": [["Cu", "4a", 0, 0.0491, 0], ["Pt", "4a", 0, 0.3136, 0.0148], ["P", "4a", 0, 0.2656, 0.3984], ["Se", "4a", 0, 0.0872, 0.6196], ["Se", "4a", 0, 0.3789, 0.629]], "relaxed_in": "r²SCAN", "starting_structure": "a calculated one, made by putting other elements into a structure from the Materials Project or the Crystallography Open Database and relaxing it with the learned potential PET-OMat", "slab": {"atoms": 20, "thickness_A": 16.4, "surface_cell": {"a": 3.81, "b": 5.93, "gamma": 90.0}}}, "values": {"surface_energy_J_per_m2": 0.51, "work_function_eV": 4.3, "tensile_surface_stress_averaged_over_directions_N_per_m": -0.5, "outer_atoms_move_out_from_slab_middle_A": {"Cu": -0.42}}, "ground_state": {"method": "r²SCAN", "program": "dft", "energy_above_hull_meV_per_atom": 20, "magnetic_order": "none"}, "run_times": {"this_property": ["The learned potential PET-OMat, first guess at the structure, which DFT may not use (10 atoms): 8 s on 4 vCPUs (Intel Xeon).", "The learned potential PET-OMat, screening and relaxations of candidate slabs, 3 runs (at most 112 atoms): from 51 s (1 face) to 7.1 min (14 faces) on 16 vCPUs (AMD EPYC), summing to 9.2 min.", "r²SCAN relaxation in a fixed cell, 3 runs (cell with vacuum): from 38 s (20 atoms, 70 k-points, 4 steps) to 2.5 min (60 atoms, 21 k-points, 6 steps) on 16 vCPUs (Intel Xeon), summing to 5.1 min.", "r²SCAN single point, 6 runs: from 48 s (10 atoms, 1,155 k-points) to 3.4 min (60 atoms, 40 k-points, cell with vacuum) on 16 vCPUs (Intel Xeon), summing to 11 min.", "Together these used 6.8 vCPU-hours.", "These runs were for 3 cuts of its faces together."]}}